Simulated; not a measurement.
{"material": "amorphous SiO₂/largely crystalline HfO₂ with an oxide layer of 75% Al and 25% B", "family": "dipole layers between amorphous silica and largely crystalline hafnia", "design": {"dopant": "Al", "codopant": "B", "share": 25}, "added_cations_1e14_per_cm2": {"Al": 5.44, "B": 1.81}, "method": "Learned potentials made this structure. NEP89 quenched the two films, and PET-MAD relaxed them, and then, with every mass set to 25 u, melted the middle of the stack at 5000 K, held it at 3200 K for 4.5 ps, cooled it to 1400 K in 9 ps and then to 100 K, and relaxed it. r²SCAN at 500 eV (PAW, Γ point, dipole correction) then relaxed it for up to 12 steps, towards 0.12 eV/Å. Atoms tagged 0 stayed where the potentials put them, and those tagged 2 moved as one body. The undoped stacks' and crystalline oxides' values were calculated beforehand in the DFT code, with the same PAW files. A threshold shift is the vacuum step of a blank, which is the same stack with a layer of HfO₂, less this stack's.", "check_against_measurements": "This method missed its check: for six elements, differences between mean shifts were 0.32 V off, where 0.25 was allowed and predicting no change gives 0.44. That supports a large change's direction, and not its size. The other quantities are unchecked. Measured with Al alone, in other stacks: +40 mV for each 10¹⁴/cm² (Suarez-Segovia et al., IEEE Electron Device Letters), and +0.12 V for 0.56 nm of its oxide (Zheng et al., IEEE Transactions on Electron Devices, 2022). No measured shift was compared for B.", "limits": "There is no silicon channel, gate metal or fixed charge, and the layer was put at the interface by hand. The potentials have no explicit long-range electrostatics. PET-MAD's energies favour large dipoles more than r²SCAN's do, so it probably exaggerates differences between layers. The slab's free faces can set its gap. The melt's height is fixed by an assumed volume for each oxide, which the added thickness mostly repeats.", "note": "This is one small glass. Its step scatters from glass to glass by 0.6 to 1.2 V, depending on the layer, so only the mean of many is a prediction. A state's shares are as the DFT code divides it among the atoms, and another division would give other shares.", "zero_of_the_shifts": "The blank only adds HfO₂ to HfO₂, which should shift nothing, yet its vacuum step lies 0.26 ± 0.05 V from that of the stack with no layer, for an unknown cause. So the zero of these shifts is unsure by about that much, and those from the blank were mostly more negative than the measured ones.", "threshold_shift_of_all_cells_V": {"mean": 0.13, "standard_error": 0.077, "cells": 128, "mean_from_the_stack_with_no_layer": 0.394}, "r2SCAN": {"vacuum_step_hafnia_less_silica_eV": -2.053, "slab_gap_eV": 4.224, "highest_filled_state_shares": {"O": 0.94, "Si": 0.01, "Hf": 0.0, "Al": 0.04, "B": 0.0}, "lowest_empty_state_shares": {"O": 0.4, "Si": 0.0, "Hf": 0.59, "Al": 0.0, "B": 0.0}, "threshold_shift_V": 0.882, "largest_force_left_eV_per_angstrom": 0.118, "dopants": {"Al": {"effective_coordination_number": 4.2, "oxygen_bond_angstrom": 1.807, "share_of_its_oxygens_on_Si": 0.29, "share_of_its_oxygens_on_Hf": 0.71}, "B": {"effective_coordination_number": 2.94, "oxygen_bond_angstrom": 1.369, "share_of_its_oxygens_on_Si": 0.17, "share_of_its_oxygens_on_Hf": 0.67}}, "Si_O_Si_bridges": 45, "oxygens_on_one_Si": 7, "O_O_bonds": 0}, "structure_from_the_learned_potentials": {"cell_angstrom": [10.5, 10.5, 28.0], "elements": "O O O O O Si Si O O O O O O O Si O O Si O O O Si Si Si Si O O Si O O O Si O Si O O O O O O O Si O O O Si O Si O O Si Si O O Si O Si O O Si Si O O O Si O Si O O Si O Si Hf Hf Hf Hf Hf O O O O Hf O O Hf O Hf Hf Hf O O O O Hf O Hf O O O O O O O O O O O O O O O Hf Hf O Hf O Hf O O O Hf O Hf O O O O Hf O Hf O Hf Hf Hf O O O O O O O O O Hf O Al O Al O B O Al Al Al O O O O O O O O Al B", "tags": "11101111001111100001111010001011000001101101100001000001001011000110000121212121212221212211122211122221221121121221221211112211111121221221221111111111111111111111", "positions_angstrom": [[3.208, 9.116, 12.528], [2.489, 7.867, 10.235], [2.112, 4.7, 9.792], [6.349, 4.383, 5.506], [6.899, 8.82, 9.218], [2.314, 8.011, 11.843], [9.695, 8.221, 11.29], [1.309, 3.192, 12.936], [3.03, 7.819, 5.859], [0.044, 4.913, 8.237], [10.186, 0.354, 9.643], [7.88, 5.051, 10.671], [7.622, 0.703, 10.055], [5.266, 5.503, 11.22], [2.905, 1.396, 10.581], [4.617, 9.996, 6.027], [5.6, 1.878, 5.513], [1.66, 4.864, 8.293], [2.139, 3.711, 7.261], [0.69, 8.397, 11.98], [5.764, 9.927, 11.449], [6.381, 5.096, 10.042], [2.49, 9.045, 9.15], [7.954, 4.515, 5.771], [3.992, 5.319, 12.21], [3.749, 8.804, 8.208], [10.024, 2.492, 7.192], [2.183, 3.877, 5.64], [6.176, 3.501, 9.672], [4.959, 3.397, 7.586], [9.312, 1.762, 11.753], [9.155, 5.222, 11.611], [3.728, 3.622, 5.21], [8.817, 10.15, 5.907], [9.662, 0.844, 5.175], [1.021, 2.878, 5.045], [1.15, 9.013, 8.205], [4.314, 4.553, 13.663], [6.375, 6.263, 8.9], [2.187, 6.271, 7.698], [9.294, 6.778, 11.887], [1.543, 3.841, 11.109], [5.723, 0.973, 7.985], [9.774, 8.277, 9.655], [2.59, 10.441, 9.977], [6.803, 7.678, 8.057], [1.872, 5.429, 5.231], [10.202, 9.527, 8.689], [5.679, 7.827, 6.888], [2.931, 6.539, 12.36], [5.149, 3.364, 5.958], [10.038, 2.383, 5.564], [9.385, 9.998, 7.408], [8.171, 4.303, 7.386], [5.798, 0.552, 6.403], [4.079, 2.025, 9.696], [9.48, 3.697, 8.134], [8.848, 3.365, 5.024], [0.058, 4.551, 11.175], [4.233, 8.568, 6.693], [7.108, 9.737, 10.599], [9.102, 2.862, 9.457], [7.244, 10.468, 6.023], [8.555, 5.945, 5.254], [9.135, 7.288, 5.973], [1.563, 2.303, 10.528], [5.327, 2.404, 8.78], [8.223, 7.359, 7.332], [0.26, 7.228, 6.151], [1.817, 6.752, 6.186], [8.934, 8.699, 5.172], [9.076, 1.414, 10.198], [0.996, 1.228, 22.539], [5.42, 4.859, 18.817], [3.591, 2.978, 21.455], [0.081, 8.133, 18.834], [8.839, 6.478, 21.431], [3.904, 6.418, 15.801], [2.474, 4.727, 21.159], [3.971, 10.104, 19.355], [7.719, 4.729, 21.147], [2.763, 6.629, 17.443], [4.962, 2.982, 22.928], [7.404, 9.972, 22.965], [6.256, 1.227, 22.551], [4.05, 8.347, 17.556], [3.592, 6.48, 21.452], [5.253, 5.092, 15.543], [8.837, 9.978, 21.43], [2.148, 2.976, 22.976], [8.939, 2.786, 19.31], [1.717, 4.871, 17.223], [6.523, 10.346, 18.72], [6.256, 4.728, 22.548], [10.206, 2.978, 22.906], [1.0, 4.726, 22.541], [3.465, 1.387, 12.159], [6.432, 6.628, 19.266], [4.864, 0.288, 14.19], [5.001, 1.234, 20.969], [5.001, 8.228, 20.968], [7.405, 6.478, 22.962], [2.146, 6.478, 22.968], [1.949, 1.231, 17.848], [7.72, 8.228, 21.144], [10.248, 1.232, 20.95], [3.85, 2.972, 19.216], [6.558, 2.902, 18.85], [10.249, 8.232, 20.951], [8.142, 1.959, 17.291], [0.423, 2.516, 16.09], [6.258, 8.226, 22.546], [5.494, 8.462, 18.872], [7.404, 2.979, 22.964], [1.0, 8.229, 22.539], [3.881, 6.181, 19.103], [3.589, 9.981, 21.451], [4.96, 9.981, 22.923], [4.343, 0.949, 17.047], [2.145, 9.979, 22.972], [2.565, 3.09, 17.348], [9.073, 6.424, 19.262], [5.094, 1.317, 18.851], [10.089, 0.162, 17.064], [10.207, 6.479, 22.906], [4.96, 6.48, 22.928], [1.005, 3.08, 18.94], [8.21, 9.855, 17.57], [3.147, 2.498, 15.074], [2.651, 9.828, 17.675], [1.496, 8.193, 17.248], [0.08, 4.853, 18.781], [8.837, 2.979, 21.431], [0.224, 1.129, 18.895], [2.473, 1.23, 21.156], [10.248, 4.726, 20.953], [4.44, 4.069, 17.074], [2.475, 8.232, 21.158], [4.999, 4.733, 20.968], [9.115, 10.002, 19.308], [10.204, 9.984, 22.905], [7.72, 1.228, 21.153], [9.172, 8.047, 17.391], [10.042, 2.374, 13.404], [1.198, 6.503, 19.081], [4.47, 10.306, 12.593], [8.543, 3.145, 14.81], [3.779, 0.849, 15.35], [6.858, 8.288, 17.383], [8.036, 4.266, 14.114], [6.594, 5.475, 17.131], [0.652, 0.744, 15.745], [7.755, 6.731, 17.931], [9.285, 3.117, 16.42], [2.256, 10.442, 15.7], [10.356, 0.688, 14.22], [8.371, 9.168, 11.541], [3.117, 3.995, 11.754], [8.903, 4.429, 13.031], [9.338, 4.63, 17.251], [1.214, 9.84, 19.213], [6.967, 4.964, 14.392], [3.084, 2.966, 13.341], [7.858, 2.57, 18.499]]}, "structure_after_r2SCAN": {"cell_angstrom": [10.5, 10.5, 28.0], "elements": "O O O O O Si Si O O O O O O O Si O O Si O O O Si Si Si Si O O Si O O O Si O Si O O O O O O O Si O O O Si O Si O O Si Si O O Si O Si O O Si Si O O O Si O Si O O Si O Si Hf Hf Hf Hf Hf O O O O Hf O O Hf O Hf Hf Hf O O O O Hf O Hf O O O O O O O O O O O O O O O Hf Hf O Hf O Hf O O O Hf O Hf O O O O Hf O Hf O Hf Hf Hf O O O O O O O O O Hf O Al O Al O B O Al Al Al O O O O O O O O Al B", "tags": "11101111001111100001111010001011000001101101100001000001001011000110000121212121212221212211122211122221221121121221221211112211111121221221221111111111111111111111", "positions_angstrom": [[3.244, 9.017, 12.51], [2.493, 7.806, 10.214], [2.143, 4.676, 9.778], [6.349, 4.383, 5.506], [6.92, 8.821, 9.199], [2.332, 7.922, 11.823], [9.712, 8.174, 11.28], [1.377, 3.146, 12.932], [3.03, 7.819, 5.859], [0.044, 4.913, 8.237], [10.206, 0.35, 9.638], [7.917, 5.002, 10.656], [7.64, 0.679, 10.045], [5.308, 5.462, 11.226], [2.922, 1.343, 10.567], [4.617, 9.996, 6.027], [5.6, 1.878, 5.513], [1.66, 4.864, 8.293], [2.139, 3.711, 7.261], [0.713, 8.323, 11.972], [5.788, 9.877, 11.411], [6.413, 5.071, 10.03], [2.485, 9.004, 9.147], [7.954, 4.515, 5.771], [4.023, 5.229, 12.181], [3.749, 8.804, 8.208], [10.024, 2.492, 7.192], [2.183, 3.877, 5.64], [6.19, 3.477, 9.668], [4.959, 3.397, 7.586], [9.339, 1.722, 11.726], [9.195, 5.169, 11.596], [3.728, 3.622, 5.21], [8.817, 10.15, 5.907], [9.662, 0.844, 5.175], [1.021, 2.878, 5.045], [1.15, 9.013, 8.205], [4.34, 4.398, 13.611], [6.397, 6.26, 8.913], [2.187, 6.271, 7.698], [9.306, 6.729, 11.876], [1.585, 3.8, 11.077], [5.723, 0.973, 7.985], [9.786, 8.264, 9.649], [2.596, 10.382, 10.002], [6.803, 7.678, 8.057], [1.872, 5.429, 5.231], [10.202, 9.527, 8.689], [5.679, 7.827, 6.888], [2.943, 6.438, 12.334], [5.149, 3.364, 5.958], [10.038, 2.383, 5.564], [9.385, 9.998, 7.408], [8.171, 4.303, 7.386], [5.798, 0.552, 6.403], [4.088, 1.988, 9.691], [9.48, 3.697, 8.134], [8.848, 3.365, 5.024], [0.106, 4.522, 11.152], [4.233, 8.568, 6.693], [7.139, 9.709, 10.581], [9.106, 2.854, 9.454], [7.244, 10.468, 6.023], [8.555, 5.945, 5.254], [9.135, 7.288, 5.973], [1.583, 2.256, 10.515], [5.326, 2.395, 8.773], [8.223, 7.359, 7.332], [0.26, 7.228, 6.151], [1.817, 6.752, 6.186], [8.934, 8.699, 5.172], [9.086, 1.401, 10.173], [1.106, 0.935, 22.443], [5.52, 4.576, 18.739], [3.7, 2.686, 21.358], [0.18, 7.877, 18.73], [8.949, 6.185, 21.334], [3.997, 6.178, 15.74], [2.584, 4.434, 21.062], [4.075, 9.827, 19.257], [7.829, 4.436, 21.05], [2.851, 6.366, 17.377], [5.071, 2.69, 22.831], [7.513, 9.68, 22.868], [6.365, 0.934, 22.454], [4.138, 8.068, 17.496], [3.701, 6.187, 21.355], [5.319, 4.837, 15.495], [8.947, 9.685, 21.334], [2.258, 2.683, 22.879], [9.034, 2.477, 19.212], [1.785, 4.615, 17.154], [6.623, 10.062, 18.593], [6.366, 4.435, 22.451], [10.315, 2.685, 22.81], [1.11, 4.433, 22.444], [3.492, 1.309, 12.149], [6.545, 6.335, 19.196], [4.969, 0.147, 14.127], [5.11, 0.942, 20.872], [5.111, 7.936, 20.871], [7.514, 6.185, 22.865], [2.256, 6.186, 22.871], [2.033, 0.965, 17.773], [7.83, 7.935, 21.047], [10.358, 0.939, 20.853], [3.954, 2.676, 19.136], [6.656, 2.632, 18.769], [10.358, 7.939, 20.855], [8.217, 1.724, 17.175], [0.509, 2.268, 16.077], [6.367, 7.933, 22.449], [5.596, 8.173, 18.785], [7.514, 2.686, 22.867], [1.11, 7.936, 22.442], [3.981, 5.899, 19.026], [3.699, 9.688, 21.354], [5.07, 9.688, 22.826], [4.42, 0.694, 16.962], [2.255, 9.686, 22.875], [2.629, 2.828, 17.275], [9.181, 6.154, 19.18], [5.194, 1.034, 18.758], [10.168, -0.112, 16.942], [10.316, 6.186, 22.809], [5.07, 6.187, 22.831], [1.094, 2.813, 18.871], [8.298, 9.551, 17.444], [3.207, 2.306, 15.015], [2.744, 9.567, 17.574], [1.59, 7.927, 17.149], [0.193, 4.6, 18.698], [8.947, 2.686, 21.335], [0.302, 0.866, 18.79], [2.582, 0.938, 21.06], [10.358, 4.434, 20.857], [4.507, 3.805, 17.002], [2.585, 7.939, 21.061], [5.108, 4.44, 20.872], [9.206, 9.698, 19.191], [10.314, 9.691, 22.808], [7.829, 0.935, 21.056], [9.268, 7.755, 17.29], [10.144, 2.259, 13.349], [1.302, 6.254, 19.019], [4.502, 10.208, 12.54], [8.658, 2.985, 14.742], [3.849, 0.657, 15.273], [6.952, 7.972, 17.301], [8.12, 4.1, 14.055], [6.681, 5.193, 17.055], [0.732, 0.505, 15.64], [7.865, 6.434, 17.85], [9.372, 2.888, 16.357], [2.342, 10.22, 15.61], [10.484, 0.545, 14.091], [8.389, 9.127, 11.534], [3.165, 3.911, 11.697], [8.992, 4.348, 13.007], [9.414, 4.389, 17.2], [1.309, 9.575, 19.111], [7.006, 4.73, 14.325], [3.146, 2.854, 13.29], [7.945, 2.3, 18.399]]}, "run_times": ["melt and quench of 2 cells with the learned potential PET-MAD, 64 runs (164 atoms): 2,180 to 7,327 s each on 4 vCPUs (AMD EPYC, Intel Xeon).", "r²SCAN relaxation, 128 runs (164 atoms): 112 to 1,046 s each on 16 vCPUs (AMD EPYC, Intel Xeon).", "HSE06 single point, 4 runs (164 atoms): 366 to 703 s each on 16 vCPUs (AMD EPYC)."]}